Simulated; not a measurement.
{"formula": "MgCuSi", "space_group": "Imm2", "property": "Bader charges", "method": {"name": "r²SCAN, with Bader's analysis of the density", "program": "our DFT code", "known_error": "In our tests on over 100 crystals, our DFT code's and VASP's mean charges of an element differed by 0.01 e in the median, and by about 0.3 e at most, in perchlorates, where our DFT code's match a calculation with all the electrons."}, "notes": ["A Bader charge is not an oxidation state: in a salt it's usually smaller, and in an alloy it also counts how the atoms share the space.", "Our own script averages the atoms' charges, and gives any maximum of the density on a bond between two like atoms of a non-metal or metalloid to those atoms.", "Electrons between the atoms, as in an electride, count as an atom's unless the density has a maximum there."], "caution": "The crystal's structure or ground state is in some doubt; see the notes after the results.", "structure": {"cell": {"a": 4.075, "b": 6.238, "c": 7.116}, "sites": [["Mg", "2a", 0, 0, 0], ["Mg", "2b", 0, 0.5, 0.0823], ["Cu", "4d", 0, 0.2203, 0.3807], ["Si", "4d", 0, 0.3011, 0.7095]], "relaxed_in": "r²SCAN", "starting_structure": "a calculated one from the Alexandria database"}, "values": {"mean_charges_e": {"Mg": 1.63, "Cu": -0.75, "Si": -0.88}, "mean_basin_volumes_Å3": {"Mg": 5.8, "Cu": 18.0, "Si": 21.5}}, "ground_state": {"method": "r²SCAN", "program": "our DFT code", "energy_above_hull_meV_per_atom": 61, "magnetic_order": "none"}, "notes_on_the_results": {"notes": ["The remaining notes are on the crystal's structure and ground state.", "Another structure of this formula, one from Alexandria in space group P4/nmm, lies 22 meV per atom below the crystal."]}, "run_times": {"this_property": ["Our DFT code, r²SCAN single point with Bader charges (6 atoms, 1,008 k-points): 37 s on 4 vCPUs (Intel Xeon)."]}}